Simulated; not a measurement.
{"material": "amorphous Al₆₈Mg₂₃Si₉ oxide", "nominal_atomic_percent": {"Al": 27.98, "Mg": 9.47, "O": 58.85, "Si": 3.7}, "how_its_cells_were_made": "The learned potential PET-MAD-S 1.6 cooled 6 melts of about 100 atoms (starting temperature 3100 to 3400 K) at 68 to 76 K/ps, with its pressure corrected to DFT's, to 45% of their starting temperature, and then to 300 K in a few ps. VASP, in r²SCAN+rVV10 without spin, then relaxed each glass's atoms and volume at 0 K. Springs kept the hot anions from pairing. So fast a quench leaves more disorder than a real glass has, and the composition may really crystallise or unmix.", "cells": 6, "density": {"method": "The volume that VASP's r²SCAN+rVV10 gave after the learned potential's quench.", "known_error": "It was 4% from the measured density (root mean square) in 45 oxide glasses and dense films.", "g_per_cm3": 3.07}, "thermal_conductivity": {"method": "Calculated by the harmonic theory of Allen and Feldman, in r²SCAN+rVV10 without spin, by our plane-wave PAW DFT code. That relaxed each cell's atoms again at its volume, to 0.003 eV/Å, and found its force constants by perturbation theory, at 500 eV and Γ. They were interpolated to 4×4×4 wavevectors, with the long-ranged forces of the Born charges. A mode's diffusivity sums its couplings to the others by the heat flux, and we gave that sum's delta function a Gaussian's standard deviation of 1.4 to 1.5 meV, which is four spacings of the lower half of the modes. The modes have Bose–Einstein statistics, and the structure is frozen at every temperature. Anharmonicity, the long free paths of sound waves, any electrons' heat and a film's interfaces are left out.", "known_error": "It usually reads low, and it failed its check on films. For about 55 bulk oxide glasses at room temperature, it gave a median 0.8 of the measured value, and 0.65 to 1.1 for eight in ten. About a quarter of those were measured as diffusivities, which we multiplied by our own heat capacities. For 19 oxide and nitride films the median was 0.8 too, but that range was 0.5 to 1.6, and it predicted the changes between one laboratory's films no better than assuming none. In–Zn and In–Ga–Zn oxides read 0.45 to 0.75, and no oxide of Hf or Zr could be checked. Other temperatures are nearly unchecked, and the cold values can be much lower still, as Si₃N₄'s was at 100 K.", "numerical_tests": "In tests on three to fourteen oxide cells each, other k-points, a higher cutoff or HSE06 moved the value at 300 K by under 2%. Twice the atoms moved Al₂O₃'s by 2%, and SiO₂'s by −1 ± 8%. VASP's force constants, with our own sum, agreed within 3% in two cells.", "cautions": ["Some of these results are doubtful; see the notes after them."], "at_300_k_w_per_m_k": 1.45, "its_standard_error_over_the_cells": 0.02, "by_cell_at_300_k_w_per_m_k": {"1": 1.53, "2": 1.44, "3": 1.38, "4": 1.4, "5": 1.46, "6": 1.48}, "thermal_diffusivity_at_300_k_mm2_per_s": 0.589, "by_temperature_w_per_m_k": {"100 K": 0.573, "150 K": 0.901, "200 K": 1.15, "250 K": 1.32, "300 K": 1.45, "400 K": 1.61, "500 K": 1.7, "600 K": 1.76}, "notes_on_the_results": {"cautions": ["In cell 1, the Bragg reflections are near or over our limit for a glass, so there may be some crystalline order."]}}, "minimum_thermal_conductivity": {"method": "Cahill and Pohl's formula, for comparison, with the speeds of sound from Voigt's averages of VASP's r²SCAN+rVV10 elastic constants. For those a learned potential proposed how the ions follow a strain.", "known_error": "For about 75 oxides and nitrides, the value at 300 K was a median 1.0 times the measured one, and 0.7 to 1.6 for eight in ten. Such cells' Young's moduli average about a fifth under the measured ones, so the speeds are probably a tenth low.", "longitudinal_and_transverse_speeds_km_per_s": [7.52, 4.18], "at_300_k_w_per_m_k": 1.4, "at_high_temperature_w_per_m_k": 1.8}, "thermodynamics": {"method": "Our harmonic sums over the same r²SCAN+rVV10 modes of our DFT code, at constant volume.", "known_error": "They weren't checked against measurements. They leave out anharmonicity, expansion, the glass transition and the configurational entropy.", "heat_capacity_j_per_g_k": {"100 K": 0.24, "150 K": 0.418, "200 K": 0.574, "250 K": 0.701, "300 K": 0.802, "400 K": 0.94, "500 K": 1.03, "600 K": 1.08}, "vibrational_entropy_at_300_k_j_per_k_and_mole_of_atoms": 13.8, "zero_point_energy_mev_per_atom": 89.4}, "vibrations": {"method": "Our sums over the same harmonic r²SCAN+rVV10 modes and Allen–Feldman diffusivities of our DFT code, with the cells pooled. A participation ratio is 1 where all atoms share a mode's energy equally.", "known_error": "They weren't checked against measurements. In four cells of various glasses, VASP's wavenumbers agreed within about 5 cm⁻¹ (root mean square). So small a cell describes the lowest band poorly, and overstates a localised mode's participation ratio.", "columns": ["per cent of the modes", "their mean diffusivity in mm²/s", "per cent of the conductivity at 300 K", "their mean participation ratio at Γ", "per cent of the infrared intensity at Γ, by the Born charges of every cell"], "by_wavenumber_per_cm": {"0 to 100": [2.6, 1.286, 8.4, 0.32, 0.5], "100 to 200": [11.5, 0.773, 22.0, 0.48, 2.3], "200 to 300": [14.9, 0.703, 24.3, 0.49, 5.1], "300 to 400": [14.9, 0.628, 19.4, 0.49, 9.7], "400 to 500": [12.7, 0.524, 12.0, 0.47, 12.3], "500 to 600": [11.4, 0.385, 6.7, 0.41, 13.5], "600 to 700": [10.2, 0.279, 3.5, 0.33, 17.1], "700 to 800": [8.4, 0.231, 1.9, 0.25, 16.3], "800 to 900": [6.9, 0.241, 1.3, 0.19, 12.6], "900 to 1000": [4.3, 0.194, 0.5, 0.11, 6.1], "1000 to 1100": [1.9, 0.133, 0.1, 0.05, 3.8], "1100 to 1200": [0.2, 0.078, 0.0, 0.02, 0.7]}}, "dielectric_response": {"method": "Perturbation theory in r²SCAN+rVV10 by our DFT code, on a shifted 2×2×2 mesh, with the ions' part from the harmonic modes at Γ. One soft mode can dominate that part in a cell, so these are medians over every cell.", "known_error": "These weren't themselves checked against measurements. In 356 oxide cells both constants were a median 2% above those of a method in VASP, whose static constant erred by about 25% against measured oxides. That one was 1.6 to 1.8 times too high for five of nine films with much La or Zr, and only 0.4 to 0.6 of the four highest measured constants, those of Nb₂O₅, SrTa₂O₆, LaLuO₃ and a bismuth borate.", "electronic_dielectric_constant": 2.75, "static_dielectric_constant": 8.47, "mean_born_charges_e": {"Al": 2.71, "Mg": 2.03, "O": -1.81, "Si": 3.09}}, "run_times": ["r²SCAN+rVV10 relaxation, perturbation theory with a field and Allen–Feldman sums in our DFT code, 6 runs (99 to 102 atoms): 324 to 414 s each on 16 vCPUs (AMD EPYC)."]}